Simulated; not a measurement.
{"formula": "EuIrSiN", "space_group": "P4/nmm", "property": "magnetic ordering temperature, exchange couplings and magnons", "method": {"name": "r²SCAN+U (U = 5.4 eV on Eu) linear response, with a classical Monte Carlo", "program": "The DFT code and UppASD 6.0.2"}, "notes": ["These values belong to the calculated collinear order, which may well not be the real one, and another order would have others.", "The spins are turned slightly, with all the electrons free to relax, and the energy is mapped on E = −Σ J e·e over pairs of unit vectors, so a positive J favours parallel spins.", "The model leaves out anisotropy, which can hold a collinear order against a small gain.", "The Curie–Weiss temperature is much rougher than an ordering temperature, and can have the wrong sign where couplings compete.", "A coupling's neighbours are the number of such pairs that an atom of its first site has, on average.", "The values leave out spin–orbit coupling.", "The remaining notes are on the crystal's structure and ground state.", "r²SCAN can make the volume of a compound of divalent Eu 5% too small. It also binds trivalent Eu too weakly, by about 0.6 eV for each Eu atom beyond its usual error, in our test against measurement.", "r²SCAN can choose the wrong magnetic order in a metal."], "caution": "Some of these results are doubtful; see the notes after them.", "structure": {"origin_choice": 2, "cell": {"a": 3.962, "c": 8.247}, "sites": [["Eu", "2c", 0.25, 0.25, 0.3477], ["Ir", "2a", 0.75, 0.25, 0], ["Si", "2c", 0.25, 0.25, 0.844], ["N", "2c", 0.25, 0.25, 0.637]], "relaxed_in": "r²SCAN", "starting_structure": "a guess, made by putting other elements into another crystal's structure, and relaxing or resizing it with learned potentials"}, "values": {"neel_temperature_K": null, "mean_field_temperature_K": null, "curie_weiss_temperature_K": 44, "model_keeps_the_order": false, "magnon_bandwidth_meV": null, "mean_spins_with_what_they_induce_μB": {"Eu": 6.98}, "chief_couplings": [{"pair": "Eu–Eu", "distance_Å": 3.76, "neighbours": 4, "spins": "parallel", "J_meV": 3.4}, {"pair": "Eu–Eu", "distance_Å": 3.96, "neighbours": 4, "spins": "parallel", "J_meV": 0.85}, {"pair": "Eu–Eu", "distance_Å": 5.6, "neighbours": 4, "spins": "parallel", "J_meV": -0.53}, {"pair": "Eu–Eu", "distance_Å": 6.38, "neighbours": 4, "spins": "opposed", "J_meV": -0.29}, {"pair": "Eu–Eu", "distance_Å": 6.75, "neighbours": 8, "spins": "parallel", "J_meV": -0.1}, {"pair": "Eu–Eu", "distance_Å": 8.25, "neighbours": 2, "spins": "opposed", "J_meV": 0.24}]}, "ground_state": {"method": "r²SCAN", "program": "dft", "energy_above_hull_meV_per_atom": 0, "magnetic_order": "antiferromagnetic"}, "notes_on_the_results": {"notes": ["Europium's couplings are weak, so they can be sensitive to the PAW data, to the U, and to the orbitals on which that acts, which here are orthogonalised pseudo-atomic ones.", "In this calculation it is a metal.", "All of one atom's couplings add up to: Eu +15.0 meV. In such a sum each counts as positive where it favours this order. The model fades them out between 12 and 24 Å, and each sum is of the faded ones, though the chief couplings are given whole. In the model, parallel spins lie 1.8 meV per spin above this order, with the structure held.", "Cooled in UppASD, the model ends in a spiral or canted state, 0.22 meV per spin below this order. That gain is 2.8% of the cooled state's energy. In that state the Eu–Eu pairs at 6.38 Å that are opposed in this order have a mean cosine of −0.57, and the Eu–Eu pairs at 14.26 Å that are parallel in this order have a mean cosine of −0.42.", "In a classical Monte Carlo (UppASD) the cooled state orders at 35 K, against 60 K in mean field. Since that state isn't the collinear order that was calculated, neither of its temperatures is given as a value.", "The response is on a k-mesh of 507 points, with a smearing of 0.1 eV.", "A metal's distant couplings converge slowly. In our test on 142 metals of up to 16 atoms, by the force theorem, a k-mesh 1.5 times as fine, with the couplings faded out by 36 Å, changed the mean-field temperature by a median 1%. It changed those stiffnesses and magnon speeds that we would give as values by a median 3%, and one in ten by over 14%, and it reversed the order's stability against small turns in 9 of the metals.", "The remaining notes are on the crystal's structure and ground state.", "r²SCAN puts europium's filled 4f states too high, which often closes a gap. In that functional the crystal's electrons nearly fill whole bands, so the real one may well be a semiconductor.", "Spin–orbit coupling takes the ground state's density of states at the Fermi level from 0.64 to 0.86 per eV per atom. So large a change may come from a sharp peak, and is then unreliable."]}, "run_times": {"this_property": ["r²SCAN+U single point (16 atoms, 64 k-points, spin-polarised, light settings): 23 s on 4 vCPUs (Intel Xeon).", "r²SCAN+U single point with exchange couplings (16 atoms, 507 k-points, spin-polarised): 13 min on 16 vCPUs (Intel Xeon).", "UppASD, classical Heisenberg Monte Carlo temperature scan with the model's ground state (4 spins and 1,768 couplings per cell, supercells of some thousands of spins): 11 min on 2 vCPUs (Intel Xeon).", "Together these used 3.9 vCPU-hours."]}}